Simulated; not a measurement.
{"formula": "VNi12Zn3", "space_group": "P4/mmm", "property": "orbital make-up of the electronic states", "method": {"name": "r²SCAN, with Löwdin's projections of the states", "program": "our DFT code", "known_error": "In our tests on 61 crystals, our DFT code and VASP agreed within 0.05 eV on a centre and 1 point on a share nine times in ten, but another choice of orbitals often changes a share by 10 to 60% of itself, and typically moves a centre by 0.1 eV, or by 0.3 for an early metal's d and 0.7 for a metal's p."}, "notes": ["Our DFT code projects the states on free atoms' orbitals, made orthogonal by Löwdin's method, and our own script averages over energy, so counts and shares are approximate.", "A shell's centre is the mean energy of the middle 80% of its filled states, over all its element's atoms, and its marks are the means around their 10% and 90% points. Its count includes its share of the bonds, so a formally empty shell has one too.", "In our tests against measurement (in arXiv:1505.05245 and arXiv:2007.11150), r²SCAN put the d states of Zn and Cd 1.6 to 3.2 eV too high.", "Energies are from the Fermi level, and states are counted down to −12 eV, or −17 for V 3d and Zn 3d. A shell may have gaps between its marks, so its centre is a mean and needn't be a level. Weight in a distant band can pull a mark far out, and the centre too.", "Densities of states are of both spins, and are converged to about 5%, except beside narrow peaks and in dips. Those at the Fermi level are averaged over about 0.1 eV, so beside a steep edge they take in its tail.", "The rest of the states lies in shells that aren't named, such as most elements' outer s, or in no orbital, as between the atoms. Most metals' empty p shells aren't projected on, so their neighbours' counts and shares take in part of that weight.", "The remaining notes are on the crystal's structure and ground state.", "r²SCAN can give a metal moments that are too large, or that the real one lacks, and can choose the wrong order."], "structure": {"cell": {"a": 3.528, "c": 14.087}, "sites": [["V", "1a", 0, 0, 0], ["Ni", "1c", 0.5, 0.5, 0], ["Ni", "1d", 0.5, 0.5, 0.5], ["Ni", "2h", 0.5, 0.5, 0.2485], ["Ni", "4i", 0, 0.5, 0.1217], ["Ni", "4i", 0, 0.5, 0.3741], ["Zn", "1b", 0, 0, 0.5], ["Zn", "2g", 0, 0, 0.2495]], "relaxed_in": "r²SCAN", "starting_structure": "a calculated one from the Alexandria database"}, "values": {"filled_shells": {"V 3d": {"electrons_per_atom": 4.0, "centre_eV": -2.78, "lower_mark_eV": -4.7, "upper_mark_eV": -0.7}, "Ni 3d": {"electrons_per_atom": 8.9, "centre_eV": -1.99, "lower_mark_eV": -3.8, "upper_mark_eV": -0.6}, "Zn 3d": {"electrons_per_atom": 10.0, "centre_eV": -7.25, "lower_mark_eV": -7.5, "upper_mark_eV": -6.5}}, "states_at_the_fermi_level_per_eV_per_atom": 0.59, "mean_states_per_eV_per_atom_in_ranges_from_the_fermi_level": {"−1.5 to 0 eV": 1.87, "−0.3 to 0 eV": 0.71, "0 to 0.3 eV": 0.6, "0 to 1.5 eV": 0.64}, "shares_at_the_fermi_level_percent": {"Ni 3d": 79, "V 3d": 5, "Zn 3d": 1, "the rest": 16}, "states_at_the_fermi_level_per_eV_per_atom_of_its_element": {"V 3d": 0.43, "Ni 3d": 0.62, "Zn 3d": 0.018}}, "ground_state": {"method": "r²SCAN", "program": "our DFT code", "energy_above_hull_meV_per_atom": 11, "magnetic_order": "ferrimagnetic"}, "notes_on_the_results": {"notes": ["Within 1.5 eV of the Fermi level the density of states, per eV and atom and averaged over about 0.1 eV, is highest (2.58) at −1.30 eV. Within 1.5 eV of the Fermi level it is lowest (0.43) at the upper end of that range."]}, "run_times": {"this_property": ["Our DFT code, r²SCAN single point with density of states (16 atoms, 300 k-points, 1,805-point k-mesh for the density of states, spin-polarised): 45 s on 16 vCPUs (AMD EPYC)."]}}